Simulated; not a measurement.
{"formula": "Sc8Co2Ag", "space_group": "Imm2", "property": "orbital make-up of the electronic states", "method": {"name": "r²SCAN, with Löwdin's projections of the states", "program": "our DFT code", "known_error": "In our tests on 61 crystals, our DFT code and VASP agreed within 0.05 eV on a centre and 1 point on a share nine times in ten, but another choice of orbitals often changes a share by 10 to 60% of itself, and typically moves a centre by 0.1 eV, or by 0.3 for an early metal's d and 0.7 for a metal's p."}, "notes": ["Our DFT code projects the states on free atoms' orbitals, made orthogonal by Löwdin's method, and our own script averages over energy, so counts and shares are approximate.", "A shell's centre is the mean energy of the middle 80% of its filled states, over all its element's atoms, and its marks are the means around their 10% and 90% points. Its count includes its share of the bonds, so a formally empty shell has one too.", "Energies are from the Fermi level, and states are counted down to −12 eV, or −17 for Sc 3d. A shell may have gaps between its marks, so its centre is a mean and needn't be a level. Weight in a distant band can pull a mark far out, and the centre too.", "Densities of states are of both spins, and are converged to about 5%, except beside narrow peaks and in dips. Those at the Fermi level are averaged over about 0.1 eV, so beside a steep edge they take in its tail.", "The rest of the states lies in shells that aren't named, such as most elements' outer s, or in no orbital, as between the atoms. Most metals' empty p shells aren't projected on, so their neighbours' counts and shares take in part of that weight.", "The d shell of Sc is wide enough to take in part of the neighbours' states, so its weight in the filled states and at the Fermi level can be too high.", "The remaining notes are on the crystal's structure and ground state.", "r²SCAN puts the magnetic metals Cr, Fe and Co too low in energy beside many of their compounds, so one that has been made can seem unstable, most of all where that element is among its competing phases.", "r²SCAN can give a metal moments that are too large, or that the real one lacks, and can choose the wrong order."], "structure": {"cell": {"a": 4.819, "b": 14.584, "c": 6.339}, "sites": [["Sc", "2a", 0, 0, 0], ["Sc", "2b", 0, 0.5, 0.2179], ["Sc", "4d", 0, 0.1629, 0.6231], ["Sc", "4d", 0, 0.2105, 0.089], ["Sc", "4d", 0, 0.3879, 0.7689], ["Co", "4d", 0, 0.3291, 0.3931], ["Ag", "2a", 0, 0, 0.4209]], "relaxed_in": "r²SCAN", "starting_structure": "a calculated one from the Alexandria database"}, "values": {"filled_shells": {"Sc 3d": {"electrons_per_atom": 1.9, "centre_eV": -1.2, "lower_mark_eV": -2.9, "upper_mark_eV": -0.2}, "Co 3d": {"electrons_per_atom": 7.9, "centre_eV": -1.84, "lower_mark_eV": -2.6, "upper_mark_eV": -1.0}, "Ag 4d": {"electrons_per_atom": 9.7, "centre_eV": -5.45, "lower_mark_eV": -5.5, "upper_mark_eV": -5.3}}, "states_at_the_fermi_level_per_eV_per_atom": 0.59, "mean_states_per_eV_per_atom_in_ranges_from_the_fermi_level": {"−1.5 to 0 eV": 1.09, "−0.3 to 0 eV": 0.97, "0 to 0.3 eV": 0.49, "0 to 1.5 eV": 1.16}, "shares_at_the_fermi_level_percent": {"Sc 3d": 67, "Co 3d": 7, "Ag 4d": 1, "the rest": 25}, "states_at_the_fermi_level_per_eV_per_atom_of_its_element": {"Sc 3d": 0.55, "Co 3d": 0.22, "Ag 4d": 0.037}}, "ground_state": {"method": "r²SCAN", "program": "our DFT code", "energy_above_hull_meV_per_atom": 30, "magnetic_order": "antiferromagnetic"}, "notes_on_the_results": {"notes": ["Within 1.5 eV of the Fermi level the density of states, per eV and atom and averaged over about 0.1 eV, is highest (1.96) at +1.15 eV. Within 1.5 eV of the Fermi level it is lowest (0.44) at +0.25 eV."]}, "run_times": {"this_property": ["Our DFT code, r²SCAN single point with density of states, 2 runs (22 atoms, 144 k-points, 770-point k-mesh for the density of states, spin-polarised): 4.4 to 12 min each on 16 vCPUs (AMD EPYC)."]}}